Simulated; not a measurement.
{"formula": "Zn5Ga", "space_group": "P-62m", "property": "plasma frequency and Fermi velocity", "method": {"name": "r²SCAN", "program": "The DFT code and BoltzTraP2 26.3.1", "known_error": "In our tests on 28 metals, its plasma frequencies missed the measured ones by 13% in the median and were mostly too high, most of all in the magnets Fe and FeSn, at 1.7 and 2.6 times the measured."}, "notes": ["BoltzTraP2 interpolated the bands from 2898 irreducible k-points. The sums over the Fermi surface are at 300 K, without spin–orbit coupling. The plasma frequency is Drude's, unscreened. All electrons are taken to have one mean free path λ, which isn't calculated. Correlations that make electrons heavier are left out."], "caution": "The crystal's structure or ground state is in some doubt; see the notes after the results.", "values": {"plasma_frequency_eV": 8.11, "rms_fermi_velocity_1e5_m_per_s": 12.9, "resistivity_times_mean_free_path_1e-16_ohm_m2": 10.3, "lowest_plasma_frequency_eV": 7.21, "highest_plasma_frequency_eV": 9.67, "resistivity_times_mean_free_path_along_best_axis_1e-16_ohm_m2": 8.02, "resistivity_times_mean_free_path_along_worst_axis_1e-16_ohm_m2": 12.0}, "structure": {"cell": {"a": 4.476, "c": 5.313}, "sites": [["Zn", "2c", "1/3", "2/3", 0], ["Zn", "3g", 0.3331, 0, 0.5], ["Ga", "1a", 0, 0, 0]], "relaxed_in": "r²SCAN", "starting_structure": "a calculated one from the Open Quantum Materials Database"}, "ground_state": {"method": "r²SCAN", "program": "dft", "energy_above_hull_meV_per_atom": 51, "magnetic_order": "none"}, "notes_on_the_results": {"notes": ["The plasma frequency is 7.21 eV in the ab plane and 9.67 along c, with a root mean square of 8.11. On their own k-mesh, these sums have 0.23 states per eV and atom at the Fermi level.", "The resistivity times λ is 12.0 × 10⁻¹⁶ Ω m² in the ab plane and 8.02 along c, with a harmonic mean of 10.3.", "The remaining notes are on the crystal's structure and ground state.", "The crystal's relaxation moved far from the starting structure."]}, "run_times": {"this_property": ["r²SCAN single point with band energies, 6 runs (6 atoms, 648 k-points): from 13 s (bands at 80 k-points) to 54 s (bands at 320 k-points) on 4 vCPUs (Intel Xeon), summing to 3.4 min.", "r²SCAN single point with band energies, 5 runs (6 atoms, 648 k-points): from 6 s to 18 s (both of those: bands at 966 k-points) on 16 vCPUs, summing to 47 s.", "BoltzTraP2, band interpolation and Boltzmann transport, 5 runs (6 atoms, 7 bands): from 8 s (80 irreducible k-points) to 96 s (2,898 irreducible k-points) on 4 vCPUs (AMD EPYC), summing to 2.5 min.", "Together these used 36 vCPU-minutes."]}}